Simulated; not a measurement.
{"formula": "CaLaRh4", "space_group": "F-43m", "property": "optical response and colour of a metal", "method": {"name": "r²SCAN", "program": "dft", "known_error": "In our tests on 21 metals, its reflectance near 633 nm missed the measured one by 4 percentage points in the median, but by 19 to 28 in copper, TiN and AuAl₂, and in an earlier test by 38 in VN."}, "notes": ["The spectrum is that of independent particles, without local fields or spin–orbit coupling. The free electrons' damping isn't calculated, but taken as 0.1 eV. The transitions between bands are smeared by 0.1 eV, and their lifetimes, which would smooth peaks and dips, are left out.", "A reflectance is a flat surface's at normal incidence, and the colour is that of its mirror reflection in daylight. They and ε are means over polarisations. The film is free-standing and has that mean ε, and the sunlight is AM1.5G. The sphere is far smaller than the wavelength, and a value for a range is a mean over photon energy. The dip is the lowest clear local minimum from 390 to 750 nm, and its place is only rough.", "r²SCAN misplaces the f levels of La, so the transitions from or to them are unreliable.", "The lowest plasmon is taken as the first energy at which ε₁ rises through zero with an ε₂ under 2, or under 5 if that zero is sharp. The strongest peak of energy loss can lie far higher. Over 8 eV ε₁ often grazes zero, so the plasmon can be many eV wide, and another zero could have counted. Its energy hasn't been tested against measurement."], "values": {"unscreened_plasma_energy_of_free_electrons_eV": 4.29, "lowest_plasmon_eV": 10.12, "interband_onset_eV": null, "reflectance_percent": {"450 nm": 51, "550 nm": 60, "633 nm": 70, "650 nm": 70}, "permittivity_at_633_nm": {"ε1": -14, "ε2": 19}, "dip_in_reflectance": {"wavelength_nm": 500, "reflectance_percent": 47}, "interband_ε2": {"0.5 eV": 48, "0.75 eV": 56, "1 eV": 63, "1.25 eV": 54, "1.5 eV": 40, "2 eV": 17, "3 eV": 15, "5 eV": 8.0}, "plasmonic_quality_−ε1/ε2_at_633_nm": 0.75, "colour_CIELAB": {"L*": 81, "a*": 8, "b*": 9, "C*": 12}, "sunlight_absorbed_by_an_opaque_piece_percent": 35, "daylight_through_a_10_nm_film_percent": 30, "absorption_of_a_small_sphere_in_water_um2_per_um3": {"400 to 700 nm": 17, "700 to 1350 nm": 3.1}, "mean_interband_ε2_from_800_to_2500_nm": 53}, "structure": {"cell": {"a": 7.592}, "sites": [["Ca", "4a", 0, 0, 0], ["La", "4c", 0.25, 0.25, 0.25], ["Rh", "16e", 0.6253, 0.6253, 0.6253]], "relaxed_in": "r²SCAN", "starting_structure": "a calculated one from the Alexandria database"}, "ground_state": {"method": "r²SCAN", "program": "dft", "energy_above_hull_meV_per_atom": 0, "magnetic_order": "none"}, "notes_on_the_results": {"notes": ["The mean ε₁ first rises through zero at 0.64 eV, but with an ε₂ of 60 that is too damped to count as a plasmon. The lowest zero that is sharp, or has little loss, is the plasmon at 10.12 eV.", "Up to 8 eV, the mean ε₂ of the transitions between bands has local peaks of 64 at 1.0 eV and 16 at 2.8 eV. It is already over 1 at 0.3 eV, the lowest energy that is looked at, so no onset is given. A clear window, in which it stays under 1 just above the plasmon, is looked for only where the plasmon lies under 5 eV.", "Between 0.5 and 5 eV, a small sphere of it in water absorbs with its most prominent peak at 2.36 eV, where its cross-section for each volume is 24 μm² per μm³ and ε is −3.4 + 11i. By 5 eV that cross-section has risen further, to 67. The sphere's plasmon needs ε₁ near −3.5 and a small ε₂."]}, "run_times": {"this_property": ["r²SCAN single point with independent-particle optics (6 atoms, 8×8×8 k-mesh, 70 empty bands): 4.4 min on 4 vCPUs (AMD EPYC)."]}}